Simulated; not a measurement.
{"material": "amorphous Ni₅₀W₂₄Ir₁₄B₁₂", "nominal_atomic_percent": {"B": 12.0, "Ir": 14.0, "Ni": 50.0, "W": 24.0}, "how_its_cells_were_made": "The learned potential PET-MAD-S 1.6 cooled 6 melts of about 100 atoms (starting temperature 4400 to 4500 K) at 120 K/ps, with its pressure corrected to DFT's, to 45% of their starting temperature, and then to 300 K in a few ps. VASP, in r²SCAN at one k-point, without spin, then relaxed each glass's atoms and volume at 0 K. So fast a quench leaves more disorder than a real glass has, and the composition may really crystallise or unmix.", "cell": "Number 4 of 6. One cell's values scatter about the glass's.", "atoms_in_the_cell": {"B": 12, "Ir": 14, "Ni": 50, "W": 24}, "structure": {"method": "A learned potential's quench, relaxed in r²SCAN by VASP.", "cubic_cell_side_angstrom": 10.61, "positions_angstrom": {"B": [[2.55, 0.88, 10.4], [8.01, 1.92, 4.66], [7.55, 3.51, 8.97], [2.93, 6.63, 3.22], [0.34, 0.59, 5.94], [0.01, 7.78, 4.07], [2.22, 5.2, 7.14], [10.52, 9.31, 0.82], [2.42, 9.86, 3.81], [3.18, 7.74, 9.3], [2.71, 2.99, 3.95], [5.02, 2.27, 0.43]], "Ir": [[10.3, 0.32, 7.9], [4.39, 5.21, 6.54], [9.39, 8.65, 2.42], [6.12, 8.68, 4.3], [2.52, 0.31, 1.87], [9.46, 5.84, 4.28], [8.88, 3.89, 7.35], [5.26, 0.48, 7.55], [7.58, 6.96, 8.84], [7.54, 6.88, 2.66], [2.04, 1.07, 4.67], [2.76, 4.55, 2.43], [7.92, 3.25, 0.61], [6.77, 1.39, 9.64]], "Ni": [[8.11, 7.84, 0.43], [2.81, 10.37, 8.72], [4.02, 1.85, 9.34], [2.54, 2.84, 0.4], [10.05, 3.99, 2.42], [5.53, 3.76, 1.61], [1.27, 2.38, 2.56], [9.1, 8.68, 7.39], [10.55, 0.39, 2.15], [1.3, 8.7, 2.26], [2.62, 9.09, 0.14], [3.91, 4.89, 0.15], [6.47, 0.66, 5.25], [4.63, 6.27, 8.88], [5.11, 2.92, 7.31], [4.57, 8.82, 8.35], [3.19, 3.94, 8.47], [0.86, 3.94, 4.3], [9.23, 4.67, 9.73], [6.81, 3.31, 5.62], [0.3, 7.55, 6.18], [0.25, 7.37, 0.33], [4.29, 7.04, 4.69], [6.61, 4.94, 7.61], [8.54, 6.36, 6.61], [3.97, 2.22, 2.48], [9.27, 2.21, 9.2], [6.27, 2.31, 3.56], [0.87, 4.88, 0.39], [5.02, 0.17, 3.22], [6.47, 1.31, 1.55], [0.2, 9.74, 4.43], [9.16, 3.51, 4.91], [5.65, 3.73, 9.61], [2.31, 5.72, 4.99], [0.36, 2.53, 6.52], [2.02, 8.03, 4.49], [8.95, 0.07, 5.77], [8.68, 2.08, 2.6], [2.02, 6.06, 9.1], [9.2, 5.74, 1.18], [4.41, 1.92, 5.08], [1.68, 9.75, 6.49], [9.51, 9.07, 9.68], [6.99, 9.51, 6.65], [0.68, 0.08, 10.35], [1.46, 1.82, 8.94], [2.61, 3.52, 5.92], [0.3, 5.12, 6.37], [10.18, 1.52, 4.3]], "W": [[4.68, 10.58, 0.31], [8.54, 8.27, 5.02], [2.88, 7.43, 6.93], [1.1, 8.59, 8.6], [6.98, 9.47, 9.17], [8.62, 0.31, 0.53], [0.66, 3.99, 8.56], [6.58, 9.28, 1.73], [5.06, 6.18, 2.3], [8.06, 10.55, 3.42], [6.65, 5.88, 4.95], [10.54, 2.47, 0.57], [5.9, 7.38, 6.88], [3.88, 8.64, 2.57], [4.07, 9.6, 5.62], [7.54, 4.31, 3.05], [2.67, 6.81, 0.85], [2.95, 1.47, 7.05], [5.24, 7.91, 0.0], [6.75, 5.64, 0.29], [7.71, 1.54, 7.26], [10.15, 6.58, 8.52], [4.72, 4.23, 4.2], [0.75, 6.19, 2.67]]}}, "density": {"method": "The volume that VASP's r²SCAN gave after the learned potential's quench.", "known_error": "Against 31 measured amorphous metals it was 3% high on average, and its root-mean-square error in a change was 9%.", "g_per_cm3": 14.1}, "resistivity": {"method": "Calculated by the Kubo–Greenwood formula, in r²SCAN without spin, by our plane-wave PAW DFT code, at 500 eV on a shifted 3×3×3 mesh. The formula's delta function is broadened to a half-width of 0.1 eV at 1/e of its height. The conductivity is averaged over the axes. The structure is VASP's relaxed one, with no thermal motion, so the temperature enters only by the Fermi function. Spin–orbit coupling, localisation beyond the cell, and a real sample's impurities, voids and surfaces are left out.", "known_error": "It narrowly missed our bar on 93 measured amorphous metals with under 40% of Mn, Fe and Co. It was about 10% low on average, and the root-mean-square error of the logarithm was 26% (32% among films), against 53% for one constant. By a split made afterwards, the 71 that are based on transition metals give 21% against 28%, with 83% of clearly different pairs in the right order, where our bar is 85%. All ten that measure over 300 µΩ cm came out at 0.4 to 0.7 of that. Only one of the 93 held nitrogen, and none was a boride or phosphide of an early transition metal.", "cautions": ["Some of these results are doubtful; see the notes after them."], "at_300_k_microohm_cm": 144.0, "at_other_broadenings_microohm_cm": {"0.05 eV": 155.0, "0.2 eV": 139.0, "0.4 eV": 136.0}, "notes_on_the_results": {"cautions": ["In this cell, the program found no broadening at which the conductivity is level at 300 K.", "Among the checked alloys that were calculated at 100 to 200 µΩ cm, one constant did as well as this method (22%), so a small difference from another such alloy may not be real."]}}, "density_of_states": {"method": "Our sums over the same levels, in r²SCAN without spin, by our plane-wave PAW DFT code, each broadened by exp(−x²/s²) with s = 0.15 eV, and counting both spins.", "known_error": "It wasn't checked against measurements. A measured Sommerfeld coefficient is larger than the bare one, by the electrons' coupling to vibrations and spins.", "at_the_fermi_level_per_ev_and_atom": 0.76}, "run_times": ["r²SCAN ground state and Kubo–Greenwood sums in our DFT code (100 atoms): 187 s on 16 vCPUs (AMD EPYC)."]}